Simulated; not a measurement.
{"formula": "YAcGeO5", "space_group": "C2/c", "property": "spin–orbit splittings at the band edges", "method": {"name": "r²SCAN with spin–orbit coupling", "program": "dft", "known_error": "In our tests on 11 semiconductors with no atom heavier than tellurium, r²SCAN's split-off energies were typically 5% under the measured ones (in Carrier and Wei, arXiv:cond-mat/0403409), while its gaps are usually too narrow, and its spin splittings have had only one test against measurement (Sakano et al., arXiv:1205.3005)."}, "notes": ["The bands, and so the gap, were made self-consistent with spin–orbit coupling, with no atom moved.", "The crystal has an inversion, which with time reversal keeps every level twofold, so no band's spins are split.", "Coordinates of k are in the reciprocal axes of the conventional cell.", "The remaining notes are on the crystal's structure and ground state.", "The gap in r²SCAN is typically 20 to 30% too narrow, by our tests."], "values": {"r²SCAN_gap_without_the_coupling_eV": 3.94, "r²SCAN_gap_with_the_coupling_eV": 3.93, "valence_top_at": "zone-boundary point k = (0, 1, 0)", "conduction_bottom_at": "Γ", "valence_spin_splitting_meV": 0, "valence_spin_splitting_coefficient_α_eV_Å": 0, "conduction_spin_splitting_meV": 0, "conduction_spin_splitting_coefficient_α_eV_Å": 0}, "structure": {"cell": {"a": 7.076, "b": 9.787, "c": 7.548, "beta": 110.38}, "sites": [["Y", "4a", 0, 0, 0], ["Ac", "4e", 0, 0.3346, 0.25], ["Ge", "4e", 0, 0.6797, 0.25], ["O", "4e", 0, 0.0993, 0.25], ["O", "8f", 0.1146, 0.2145, 0.6266], ["O", "8f", 0.1644, 0.4304, 0.9209]], "relaxed_in": "r²SCAN", "starting_structure": "a calculated one from the Alexandria database"}, "ground_state": {"method": "r²SCAN", "program": "dft", "energy_above_hull_meV_per_atom": 39, "magnetic_order": "none"}, "notes_on_the_results": {"notes": ["Without the coupling, neither edge is a threefold level that lies clear of the other bands, so no split-off energy is given."]}, "run_times": {"this_property": ["r²SCAN+SOC single point with band energies (16 atoms, 45 k-points, with a search for the band edges over many further k-points): 11 min on 16 vCPUs (Intel Xeon)."]}}